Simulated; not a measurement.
{"formula": "LaPO4", "space_group": "Pnma", "property": "spin–orbit splittings at the band edges", "method": {"name": "r²SCAN with spin–orbit coupling", "program": "dft", "known_error": "In our tests on 11 semiconductors with no atom heavier than tellurium, r²SCAN's split-off energies were typically 5% under the measured ones (in Carrier and Wei, arXiv:cond-mat/0403409), while its gaps are usually too narrow, and its spin splittings have had only one test against measurement (Sakano et al., arXiv:1205.3005)."}, "notes": ["The bands, and so the gap, were made self-consistent with spin–orbit coupling, with no atom moved.", "The crystal has an inversion, which with time reversal keeps every level twofold, so no band's spins are split.", "Coordinates of k are in the reciprocal axes of the conventional cell.", "The remaining notes are on the crystal's structure and ground state.", "The gap in r²SCAN is typically 20 to 30% too narrow, by our tests."], "structure": {"cell": {"a": 7.446, "b": 5.223, "c": 9.179}, "sites": [["La", "4c", 0.0179, 0.25, 0.1965], ["P", "4c", 0.2527, 0.25, 0.5797], ["O", "4c", 0.202, 0.25, 0.4175], ["O", "4c", 0.4628, 0.25, 0.5841], ["O", "8d", 0.1899, 0.0071, 0.6568]], "relaxed_in": "r²SCAN", "starting_structure": "a calculated one from the Alexandria database"}, "values": {"r²SCAN_gap_without_the_coupling_eV": 5.08, "r²SCAN_gap_with_the_coupling_eV": 5.07, "valence_top_at": "Γ", "conduction_bottom_at": "near k = (0.33, 0, 0)", "valence_spin_splitting_meV": 0, "valence_spin_splitting_coefficient_α_eV_Å": 0, "conduction_spin_splitting_meV": 0, "conduction_spin_splitting_coefficient_α_eV_Å": 0}, "measured": ["Measured on LaPO4 (P21/c): band gap 8.7 eV.", "Measured on LaPO4 (P21/c): optical gap 8.0 eV (host exciton creation energy near 10 K)."], "ground_state": {"method": "r²SCAN", "program": "dft", "energy_above_hull_meV_per_atom": 57, "magnetic_order": "none"}, "notes_on_the_results": {"notes": ["Without the coupling, neither edge is a threefold level that lies clear of the other bands, so no split-off energy is given.", "The remaining notes are on the crystal's structure and ground state.", "The crystal lies 57 meV per atom above another structure of this formula, a measured one (COD 9001647) in space group P2_1/c."]}, "run_times": {"this_property": ["r²SCAN+SOC single point with band energies (24 atoms, 45 k-points, with a search for the band edges over many further k-points): 21 s on 16 vCPUs (AMD EPYC)."]}}